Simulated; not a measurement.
{"formula": "Cd4Te3S", "space_group": "Pmm2", "property": "self-trapping of a carrier as a small polaron", "of": {"carrier": "hole"}, "method": {"name": "r²SCAN+rVV10 supercell at one k-point, searched from several distortions in PBEsol, with the carrier's self-interaction avoided by taking its energy from an orbital of the distorted, neutral cell and its forces from a run with a twentieth of it, and corrected for the cell's size", "program": "VASP 6.6.1, with our DFT code for the permittivities, and pydefect 0.10.1 for the correction", "known_error": "In 34 cases in oxides and halides, of which only three were free holes, it agreed with measurement on whether a carrier traps itself."}, "notes": ["Only a few of the crystal's bonds and sites were distorted, so a trap elsewhere isn't ruled out.", "The values leave out spin–orbit coupling.", "The remaining notes are on the crystal's structure and ground state.", "Without spin–orbit coupling, a narrow gap in r²SCAN+rVV10 of a compound of Sb, Te, Hg or Tl can be too wide as well as too narrow.", "With spin–orbit coupling a gap in r²SCAN+rVV10 is usually too narrow, so it needn't be nearer the real one than the gap without."], "caution": "The crystal's structure or ground state is in some doubt; see the notes after the results.", "values": {"trapping_energy_eV": 0.0}, "structure": {"cell": {"a": 4.493, "b": 9.017, "c": 6.305}, "sites": [["Cd", "1a", 0, 0, 0], ["Cd", "1b", 0, 0.5, 0.0561], ["Cd", "2h", 0.5, 0.2697, 0.4989], ["Te", "1c", 0.5, 0, 0.2673], ["Te", "2g", 0, 0.2628, 0.7653], ["S", "1d", 0.5, 0.5, 0.2623]], "relaxed_in": "r²SCAN+rVV10", "starting_structure": "a calculated one, made by putting other elements into a structure from the Materials Project or the Crystallography Open Database and relaxing it with the learned potential PET-OMat"}, "ground_state": {"method": "r²SCAN+rVV10", "program": "our DFT code", "energy_above_hull_meV_per_atom": 21, "magnetic_order": "none"}, "notes_on_the_results": {"notes": ["The supercell has 48 atoms, and its images lie 11.0 Å apart. In that cell, at one mean-value k-point, away from Γ, VASP relaxed six starting distortions with PBEsol, in which none bound the hole, and then the likeliest that hadn't stayed localised with r²SCAN+rVV10. In r²SCAN+rVV10, at that k-point, the undistorted cell's highest filled orbital is 75% on Te, 20% on Cd and 5% on S, counting only what lies within spheres about the atoms.", "No self-trapped hole was found. Held on a pair of Te that were 4.28 Å apart, it costs 0.6 eV more than a free one in PBEsol. From the likeliest other starting structure it spread too far to count as localised in both functionals, even when the forces that it exerts on the atoms were artificially increased. So the trapping energy is given as 0. A large polaron, wider than the cell, isn't ruled out.", "A starting distortion around a single atom was calculated for Te, Cd and S. A lower state may have been missed, since the starting structures covered one of the three sites of Cd. The valence-band top is mixed with Cd's 4d levels, which r²SCAN+rVV10 puts too high. That favours a free hole, so a hole that would trap itself may have been missed.", "The remaining notes are on the crystal's structure and ground state.", "Another structure of this formula, one from Alexandria in space group Pmn2_1, lies 7 meV per atom below the crystal."]}, "run_times": {"this_property": ["Our DFT code, r²SCAN single point, 2 runs (8 atoms): 12 s (140 k-points) and 21 s (36 k-points) on 4 vCPUs (AMD EPYC).", "Our DFT code, r²SCAN single point with band energies, 3 runs (8 atoms, 96 k-points): from 11 s (bands at 4 k-points) to 65 s (bands at 108 k-points) on 4 vCPUs, summing to 2.0 min.", "Our DFT code, r²SCAN DFPT Γ-point phonons, permittivity and Born charges with their ground state (8 atoms, 96 k-points, 350-point k-mesh for the density and further k-points of its own for the field's response): 9.9 min on 4 vCPUs (Intel Xeon Platinum 8488C).", "pydefect, finite-size charge corrections: 3 s on 4 vCPUs (AMD EPYC)."]}}